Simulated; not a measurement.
{"formula": "Ir0.254Rh0.746", "space_group": "Fm-3m", "property": "random alloy", "of": {"alloy": "Ir1-xRhx", "x": 0.746}, "method": {"name": "r²SCAN on a special quasirandom cell of 63 atoms, at 0 K and without the entropy of mixing", "program": "The DFT code, and icet 4.0 for the arrangement", "known_error": "In our tests on six alloys of two metals, the mixing energy missed the measured or fitted one by 17 meV per atom on average, and by 48 in Cu–Au."}, "notes": ["Neither end member was found to have moments, and the cell was calculated without spin.", "The distances are means over each shared site's 12 nearest atoms.", "The formation energy is relative to fcc Ir and fcc Rh.", "Our list of phases has no other structure of this formula, so none was compared."], "structure": {"cell": {"a": 3.811}, "sites": [[{"Ir": 0.254, "Rh": 0.746}, "4a", 0, 0, 0]], "relaxed_in": "r²SCAN", "starting_structure": "one between the relaxed Ir and Rh, both begun in the structure of Ir, which is a measured one from the Crystallography Open Database"}, "values": {"mixing_energy_meV_per_atom": -17.2, "interaction_parameter_eV_per_shared_site": -0.091, "formation_energy_eV_per_atom": -0.017, "density_g_per_cm3": 15.07, "volume_Å3_per_atom": 13.83, "volume_above_vegards_law_percent": 0.0, "mean_nearest_neighbour_distances_Å": {"Ir–Ir": 2.69, "Ir–Rh": 2.69, "Rh–Rh": 2.7}}, "ground_state": {"method": "r²SCAN", "program": "dft", "energy_above_hull_meV_per_atom": 4}, "notes_on_the_results": {"notes": ["Among measured and predicted phases the hull is of Rh4Ir (I4/m) and Rh2Ir (Immm), and lies 21 meV per atom below the end members in this structure, from which the mixing energy is taken.", "The mixing energy takes the end members on their usual meshes, and would be −16.8 meV per atom with them on the cell's own k-points. In our tests on small cells of metals, the k-points left errors of up to 4 meV per atom in the mixing energy.", "The structure is the supercell's average, in Ir's symmetry, and the atoms lie up to 0.02 Å from its sites. A learned potential took the relaxation's first steps, and DFT finished it."]}, "run_times": {"this_property": ["r²SCAN single point, 12 runs: from 1 s (1 atom, 16×16×16 k-mesh, light settings) to 24 s (1 atom, 7,560 k-points) on 4 vCPUs (AMD EPYC), summing to 87 s.", "r²SCAN single point (63 atoms, 120 k-points): 28 min on 16 vCPUs (AMD EPYC).", "r²SCAN relaxation, 4 runs (1 atom): from 4 s (18×18×18 k-mesh, 5 steps) to 6 s (19×19×19 k-mesh, 4 steps) on 4 vCPUs (AMD EPYC), summing to 20 s.", "r²SCAN relaxation (63 atoms, 60 k-points, 4 steps): 18 min on 16 vCPUs (AMD EPYC).", "r²SCAN single point with band energies, 2 runs (1 atom, bands at 413 k-points): 2 s (14×14×14 k-mesh) and 2 s (15×15×15 k-mesh) on 4 vCPUs (AMD EPYC).", "r²SCAN single point with density of states (1 atom, 21×21×21 k-mesh): 2 s on 4 vCPUs (AMD EPYC).", "r²SCAN+SOC single point with density of states (1 atom, 21×21×21 k-mesh): 8 s on 4 vCPUs (AMD EPYC).", "The learned potential PET-MAD, first guess at the structure, which DFT may not use (1 atom): 12 s on 4 vCPUs (AMD EPYC).", "The learned potential PET-MAD, relaxations of the shaken end members, with the choice of their supercell (63 atoms): 55 s on 4 vCPUs (AMD EPYC).", "icet and the learned potential PET-MAD, search for a special quasirandom structure, and its relaxation to start DFT from (63 atoms): 37 s on 4 vCPUs (AMD EPYC).", "Together these used 13 vCPU-hours.", "Of these, the runs added for a random alloy's supercell used 13 vCPU-hours.", "Its runs, timed or not, include those on its pure end members."]}}